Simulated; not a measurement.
{"series": "surface segregation, as the face changes (dopant: Bi; its sublattice: anion sites; crystal: InP; cover: none)", "what_changes": "the face", "about": "These values are gathered from the members' own records, and the series may have further members that aren't given here. A pair of members is compared in the methods that have both. The methods disagree on it if two put it in opposite orders, each by more than any stated margin, and it's otherwise too close to tell if one is within that margin. Signs are counted likewise. A percentage is null where the mean size is within the margin. Agreement between methods doesn't show that they're right.", "quantities": [{"quantity": "the segregation energy from a deep layer to the lowest site in the outermost layer of the atoms that it replaces, with any cover left in place, in eV", "methods_and_checks": ["Plane-wave PAW DFT on slabs in the DFT code, with no zero-point terms. The structures were relaxed with r²SCAN+rVV10, and any other method is a single point on those. This sort of step missed our check against measurements. Against 6 measured segregation enthalpies on Si(001) and Ge(001), r²SCAN+rVV10 was off by 0.29 eV on average (53% of their mean size), and too low in 4. On the same structures the error was 0.30 eV (53%) in HSE06-D3(BJ), 0.26 eV (47%) in rev-vdW-DF2, 0.28 eV (51%) in RPBE. Of 9 differences over 0.3 eV between those cases, r²SCAN+rVV10 had the right sign in 8, and was off by 0.39 eV (72%) on average. The references are all one laboratory's, from growth that may not have reached equilibrium, and no compound was checked. RPBE has no dispersion term, so can put a state that dispersion binds, as it does a large adsorbed molecule, far too high. The methods' agreement is therefore also counted without it. "], "members": [{"member": "(001)-2×4 with mixed dimers", "r²SCAN+rVV10": -1.26, "HSE06-D3(BJ)": -1.17, "rev-vdW-DF2": -1.24, "RPBE": -1.33, "ωB97M-V": -1.22}, {"member": "(110)", "r²SCAN+rVV10": -1.11, "HSE06-D3(BJ)": -1.01, "rev-vdW-DF2": -1.12, "RPBE": -1.19, "ωB97M-V": -1.05}], "agreement": {"margin": 0.03, "all methods but RPBE": {"on_each_member's_sign": {"agree": 2, "disagree": 0}, "on_each_pair's_order": {"agree": 1, "disagree": 0}}, "all methods": {"on_each_member's_sign": {"agree": 2, "disagree": 0}, "on_each_pair's_order": {"agree": 1, "disagree": 0}}, "HSE06-D3(BJ) against r²SCAN+rVV10": {"on_each_member's_sign": {"agree": 2, "disagree": 0}, "on_each_pair's_order": {"agree": 1, "disagree": 0}, "mean_difference": 0.095, "mean_absolute_difference_as_percent_of_the_mean_size": 8.0, "mean_absolute_difference_in_changes_between_members_as_percent_of_their_mean_size": 6.7}, "rev-vdW-DF2 against r²SCAN+rVV10": {"on_each_member's_sign": {"agree": 2, "disagree": 0}, "on_each_pair's_order": {"agree": 1, "disagree": 0}, "mean_difference": 0.005, "mean_absolute_difference_as_percent_of_the_mean_size": 1.3, "mean_absolute_difference_in_changes_between_members_as_percent_of_their_mean_size": 20.0}, "ωB97M-V against r²SCAN+rVV10": {"on_each_member's_sign": {"agree": 2, "disagree": 0}, "on_each_pair's_order": {"agree": 1, "disagree": 0}, "mean_difference": 0.05, "mean_absolute_difference_as_percent_of_the_mean_size": 4.2, "mean_absolute_difference_in_changes_between_members_as_percent_of_their_mean_size": 13.3}, "RPBE against r²SCAN+rVV10": {"on_each_member's_sign": {"agree": 2, "disagree": 0}, "on_each_pair's_order": {"agree": 1, "disagree": 0}, "mean_difference": -0.075, "mean_absolute_difference_as_percent_of_the_mean_size": 6.3, "mean_absolute_difference_in_changes_between_members_as_percent_of_their_mean_size": 6.7}}}, {"quantity": "the segregation energy from a deep layer to the lowest site in the second outermost layer of the atoms that it replaces, with any cover left in place, in eV", "methods_and_checks": ["Plane-wave PAW DFT on slabs in the DFT code, with no zero-point terms. The structures were relaxed with r²SCAN+rVV10, and any other method is a single point on those. This sort of step missed our check against measurements. Against 6 measured segregation enthalpies on Si(001) and Ge(001), r²SCAN+rVV10 was off by 0.29 eV on average (53% of their mean size), and too low in 4. On the same structures the error was 0.30 eV (53%) in HSE06-D3(BJ), 0.26 eV (47%) in rev-vdW-DF2, 0.28 eV (51%) in RPBE. Of 9 differences over 0.3 eV between those cases, r²SCAN+rVV10 had the right sign in 8, and was off by 0.39 eV (72%) on average. The references are all one laboratory's, from growth that may not have reached equilibrium, and no compound was checked. RPBE has no dispersion term, so can put a state that dispersion binds, as it does a large adsorbed molecule, far too high. The methods' agreement is therefore also counted without it. "], "members": [{"member": "(001)-2×4 with mixed dimers", "r²SCAN+rVV10": -0.62, "HSE06-D3(BJ)": -0.59, "rev-vdW-DF2": -0.59, "RPBE": -0.57, "ωB97M-V": -0.6}, {"member": "(110)", "r²SCAN+rVV10": -0.16, "HSE06-D3(BJ)": -0.11, "rev-vdW-DF2": -0.19, "RPBE": -0.18, "ωB97M-V": -0.11}], "agreement": {"margin": 0.03, "all methods but RPBE": {"on_each_member's_sign": {"agree": 2, "disagree": 0}, "on_each_pair's_order": {"agree": 1, "disagree": 0}}, "all methods": {"on_each_member's_sign": {"agree": 2, "disagree": 0}, "on_each_pair's_order": {"agree": 1, "disagree": 0}}, "HSE06-D3(BJ) against r²SCAN+rVV10": {"on_each_member's_sign": {"agree": 2, "disagree": 0}, "on_each_pair's_order": {"agree": 1, "disagree": 0}, "mean_difference": 0.04, "mean_absolute_difference_as_percent_of_the_mean_size": 10.3, "mean_absolute_difference_in_changes_between_members_as_percent_of_their_mean_size": 4.3}, "rev-vdW-DF2 against r²SCAN+rVV10": {"on_each_member's_sign": {"agree": 2, "disagree": 0}, "on_each_pair's_order": {"agree": 1, "disagree": 0}, "mean_difference": 0.0, "mean_absolute_difference_as_percent_of_the_mean_size": 7.7, "mean_absolute_difference_in_changes_between_members_as_percent_of_their_mean_size": 13.0}, "ωB97M-V against r²SCAN+rVV10": {"on_each_member's_sign": {"agree": 2, "disagree": 0}, "on_each_pair's_order": {"agree": 1, "disagree": 0}, "mean_difference": 0.035, "mean_absolute_difference_as_percent_of_the_mean_size": 9.0, "mean_absolute_difference_in_changes_between_members_as_percent_of_their_mean_size": 6.5}, "RPBE against r²SCAN+rVV10": {"on_each_member's_sign": {"agree": 2, "disagree": 0}, "on_each_pair's_order": {"agree": 1, "disagree": 0}, "mean_difference": 0.015, "mean_absolute_difference_as_percent_of_the_mean_size": 9.0, "mean_absolute_difference_in_changes_between_members_as_percent_of_their_mean_size": 15.2}}}]}